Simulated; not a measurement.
{"material": "amorphous SiO₂/largely crystalline HfO₂ with an oxide layer of 75% Ca and 25% Sr", "family": "dipole layers between amorphous silica and largely crystalline hafnia", "design": {"dopant": "Sr", "codopant": "Ca", "share": 75}, "added_cations_1e14_per_cm2": {"Ca": 5.44, "Sr": 1.81}, "method": "Learned potentials made this structure. NEP89 quenched the two films, and PET-MAD relaxed them, and then, with every mass set to 25 u, melted the middle of the stack at 5000 K, held it at 3200 K for 4.5 ps, cooled it to 1400 K in 9 ps and then to 100 K, and relaxed it. r²SCAN at 500 eV (PAW, Γ point, dipole correction) then relaxed it for up to 12 steps, towards 0.12 eV/Å. Atoms tagged 0 stayed where the potentials put them, and those tagged 2 moved as one body. The undoped stacks' and crystalline oxides' values were calculated beforehand in the DFT code, with the same PAW files. A threshold shift is the vacuum step of a blank, which is the same stack with a layer of HfO₂, less this stack's.", "check_against_measurements": "This method missed its check: for six elements, differences between mean shifts were 0.32 V off, where 0.25 was allowed and predicting no change gives 0.44. That supports a large change's direction, and not its size. The other quantities are unchecked. No measured shift was compared for Ca. Measured with Sr alone, in other stacks: the most negative of five caps of unknown dose (Kirsch et al., Applied Physics Letters, 2008), whose shifts were 0.25 to 0.6 V in size (Sivasubramani et al., VLSI Symposium 2007).", "limits": "There is no silicon channel, gate metal or fixed charge, and the layer was put at the interface by hand. The potentials have no explicit long-range electrostatics. PET-MAD's energies favour large dipoles more than r²SCAN's do, so it probably exaggerates differences between layers. The slab's free faces can set its gap. The melt's height is fixed by an assumed volume for each oxide, which the added thickness mostly repeats.", "note": "This is one small glass. Its step scatters from glass to glass by 0.6 to 1.2 V, depending on the layer, so only the mean of many is a prediction. A state's shares are as the DFT code divides it among the atoms, and another division would give other shares.", "zero_of_the_shifts": "The blank only adds HfO₂ to HfO₂, which should shift nothing, yet its vacuum step lies 0.26 ± 0.05 V from that of the stack with no layer, for an unknown cause. So the zero of these shifts is unsure by about that much, and those from the blank were mostly more negative than the measured ones.", "threshold_shift_of_all_cells_V": {"mean": -0.994, "standard_error": 0.088, "cells": 128, "mean_from_the_stack_with_no_layer": -0.729}, "r2SCAN": {"vacuum_step_hafnia_less_silica_eV": 0.767, "slab_gap_eV": 4.0, "highest_filled_state_shares": {"Si": 0.0, "O": 0.95, "Hf": 0.05, "Ca": 0.0, "Sr": 0.0}, "lowest_empty_state_shares": {"Si": 0.26, "O": 0.66, "Hf": 0.02, "Ca": 0.05, "Sr": 0.01}, "threshold_shift_V": -1.163, "largest_force_left_eV_per_angstrom": 0.085, "dopants": {"Ca": {"effective_coordination_number": 4.72, "oxygen_bond_angstrom": 2.323, "share_of_its_oxygens_on_Si": 0.83, "share_of_its_oxygens_on_Hf": 0.35}, "Sr": {"effective_coordination_number": 5.2, "oxygen_bond_angstrom": 2.539, "share_of_its_oxygens_on_Si": 0.44, "share_of_its_oxygens_on_Hf": 0.67}}, "Si_O_Si_bridges": 38, "oxygens_on_one_Si": 20, "O_O_bonds": 0}, "structure_from_the_learned_potentials": {"cell_angstrom": [10.5, 10.5, 30.0], "elements": "Si O O Si Si Si Si O O Si Si O Si O O O O O O Si O O Si O O O O Si O Si O Si O O O O O O Si O O O Si O Si O Si Si O Si O Si Si O O Si O O O O O O O Si O Si O O O O O O O O O O Hf O O O O O O Hf Hf O Hf Hf Hf Hf O Hf O O Hf Hf Hf O O O O O O Hf Hf O O O O O O O Hf O O Hf O O O O O Hf O Hf O O O O O O O Hf O Hf O Hf Hf O O O Hf O Hf Hf Ca O O Sr Ca Ca O Ca O O Ca O Ca O O Sr", "tags": "1110011111001010100011011001101010001010101110000111001010011011011101011112112112111111121112112111212211211121221112212111221212211211211122111111111111111111", "positions_angstrom": [[10.402, 1.69, 14.004], [6.521, 2.976, 10.738], [4.848, 7.392, 11.714], [3.596, 3.694, 6.716], [5.059, 10.08, 8.536], [5.3, 8.786, 15.659], [0.966, 4.333, 13.073], [10.436, 3.39, 13.949], [1.006, 5.782, 13.828], [4.828, 7.024, 13.347], [6.963, 6.134, 8.303], [6.933, 4.547, 8.594], [1.869, 7.214, 13.856], [4.485, 0.013, 5.325], [7.311, 3.348, 13.289], [4.47, 0.942, 7.839], [10.167, 0.979, 12.604], [0.477, 1.61, 7.983], [4.698, 9.013, 7.388], [1.615, 8.083, 7.174], [2.365, 3.507, 12.927], [10.181, 6.039, 9.443], [4.222, 6.594, 6.668], [8.816, 4.018, 10.332], [6.814, 0.876, 12.42], [10.227, 4.294, 7.325], [6.672, 10.283, 8.702], [5.836, 8.124, 10.658], [4.817, 2.764, 12.66], [5.058, 1.201, 6.322], [4.02, 9.699, 16.051], [3.952, 9.093, 5.924], [10.163, 0.069, 9.788], [4.401, 7.62, 5.388], [2.312, 8.982, 5.965], [0.42, 6.954, 7.102], [1.433, 7.898, 15.239], [8.428, 6.353, 7.6], [3.022, 3.881, 9.613], [5.656, 6.439, 7.411], [1.929, 8.338, 12.734], [4.059, 3.789, 8.263], [3.266, 2.323, 12.144], [3.261, 2.525, 10.528], [7.572, 3.401, 9.551], [4.502, 2.638, 5.872], [7.608, 0.792, 7.803], [0.862, 3.185, 7.8], [8.03, 2.126, 8.675], [8.524, 7.879, 12.219], [8.715, 6.325, 11.666], [9.666, 5.324, 10.796], [9.959, 5.845, 7.841], [2.048, 3.235, 6.7], [3.398, 6.62, 14.042], [10.395, 0.1, 8.236], [6.504, 6.924, 9.696], [1.39, 3.783, 9.226], [3.802, 5.15, 6.067], [4.872, 9.259, 9.948], [2.845, 0.836, 12.474], [8.996, 0.065, 7.374], [0.412, 6.064, 17.533], [6.419, 2.403, 12.346], [0.916, 9.347, 7.975], [5.64, 5.602, 20.109], [3.466, 5.134, 10.446], [7.17, 8.626, 11.431], [6.688, 1.162, 6.487], [0.372, 4.701, 11.635], [2.917, 7.122, 7.583], [9.67, 8.845, 11.749], [6.631, 8.644, 20.774], [5.643, 2.537, 17.977], [3.23, 8.424, 18.606], [6.741, 0.279, 24.675], [5.233, 0.881, 16.846], [9.41, 2.895, 19.705], [8.671, 6.056, 23.035], [1.492, 3.595, 19.984], [4.046, 2.527, 20.482], [9.935, 4.015, 22.293], [6.81, 1.984, 20.207], [9.805, 0.152, 18.105], [1.93, 1.715, 16.682], [6.688, 4.678, 19.249], [6.386, 5.913, 17.296], [4.716, 8.524, 19.923], [0.154, 2.381, 21.226], [5.269, 5.856, 23.544], [9.135, 7.571, 20.853], [5.555, 2.34, 21.788], [8.15, 6.706, 17.761], [3.582, 9.447, 23.503], [7.083, 0.012, 19.9], [10.313, 5.93, 21.752], [7.608, 7.634, 22.328], [3.652, 10.178, 20.696], [4.134, 4.954, 19.967], [3.303, 1.267, 18.183], [6.653, 4.857, 24.518], [2.111, 3.691, 17.405], [0.373, 7.556, 22.798], [5.501, 9.898, 23.484], [3.894, 3.358, 18.504], [5.354, 7.366, 16.383], [7.415, 2.722, 22.585], [3.809, 7.53, 21.383], [6.215, 5.993, 21.599], [0.673, 8.747, 19.684], [1.993, 2.519, 22.419], [10.115, 5.505, 19.792], [2.745, 0.59, 22.247], [6.067, 7.926, 23.655], [6.478, 9.842, 15.954], [9.776, 7.301, 18.776], [4.56, 4.837, 17.204], [6.387, 0.311, 21.867], [4.627, 4.142, 22.521], [6.949, 4.89, 15.686], [3.515, 6.587, 24.046], [2.865, 4.076, 21.475], [8.814, 3.781, 17.162], [7.978, 3.202, 15.247], [8.55, 9.313, 22.946], [9.894, 0.847, 22.39], [3.819, 1.963, 15.781], [8.906, 2.443, 24.624], [9.082, 10.234, 19.976], [1.842, 5.682, 22.012], [4.462, 1.333, 23.071], [0.212, 4.075, 18.336], [5.61, 5.657, 13.398], [8.183, 0.971, 23.505], [9.522, 8.875, 17.365], [10.231, 9.366, 21.591], [8.308, 4.098, 23.72], [0.151, 2.061, 17.604], [1.197, 0.75, 20.473], [5.589, 10.078, 18.657], [2.465, 7.714, 22.802], [1.46, 9.646, 22.551], [7.657, 2.913, 18.632], [2.249, 10.07, 19.116], [1.076, 9.994, 11.455], [5.559, 6.854, 19.086], [1.279, 10.374, 17.38], [2.788, 6.711, 16.992], [7.721, 10.293, 14.23], [2.642, 9.999, 14.291], [1.219, 1.21, 14.82], [8.488, 0.168, 11.076], [9.111, 1.466, 14.971], [7.928, 0.961, 18.022], [4.899, 3.911, 14.933], [5.234, 8.46, 14.034], [5.432, 5.096, 11.241], [6.501, 2.038, 15.584], [8.246, 8.009, 13.79], [9.564, 7.083, 15.594]]}, "structure_after_r2SCAN": {"cell_angstrom": [10.5, 10.5, 30.0], "elements": "Si O O Si Si Si Si O O Si Si O Si O O O O O O Si O O Si O O O O Si O Si O Si O O O O O O Si O O O Si O Si O Si Si O Si O Si Si O O Si O O O O O O O Si O Si O O O O O O O O O O Hf O O O O O O Hf Hf O Hf Hf Hf Hf O Hf O O Hf Hf Hf O O O O O O Hf Hf O O O O O O O Hf O O Hf O O O O O Hf O Hf O O O O O O O Hf O Hf O Hf Hf O O O Hf O Hf Hf Ca O O Sr Ca Ca O Ca O O Ca O Ca O O Sr", "tags": "1110011111001010100011011001101010001010101110000111001010011011011101011112112112111111121112112111212211211121221112212111221212211211211122111111111111111111", "positions_angstrom": [[10.324, 1.628, 14.027], [6.523, 2.978, 10.748], [4.822, 7.383, 11.729], [3.596, 3.694, 6.716], [5.059, 10.08, 8.536], [5.223, 8.741, 15.708], [0.952, 4.284, 13.061], [10.41, 3.307, 13.868], [0.996, 5.704, 13.868], [4.799, 7.004, 13.369], [6.963, 6.134, 8.303], [6.933, 4.547, 8.594], [1.829, 7.156, 13.919], [4.485, 0.013, 5.325], [7.27, 3.314, 13.318], [4.47, 0.942, 7.839], [10.103, 0.806, 12.678], [0.477, 1.61, 7.983], [4.698, 9.013, 7.388], [1.615, 8.083, 7.174], [2.361, 3.48, 12.904], [10.174, 6.034, 9.443], [4.222, 6.594, 6.668], [8.844, 3.984, 10.308], [6.795, 0.846, 12.396], [10.227, 4.294, 7.325], [6.672, 10.283, 8.702], [5.811, 8.11, 10.672], [4.794, 2.711, 12.653], [5.058, 1.201, 6.322], [3.936, 9.651, 16.072], [3.952, 9.093, 5.924], [10.16, 0.109, 9.787], [4.401, 7.62, 5.388], [2.312, 8.982, 5.965], [0.42, 6.954, 7.102], [1.384, 7.811, 15.312], [8.428, 6.353, 7.6], [3.023, 3.866, 9.62], [5.656, 6.439, 7.411], [1.847, 8.302, 12.812], [4.059, 3.789, 8.263], [3.247, 2.284, 12.134], [3.254, 2.496, 10.516], [7.568, 3.398, 9.557], [4.502, 2.638, 5.872], [7.608, 0.792, 7.803], [0.862, 3.185, 7.8], [8.03, 2.126, 8.675], [8.528, 7.831, 12.175], [8.648, 6.25, 11.664], [9.658, 5.304, 10.792], [9.959, 5.845, 7.841], [2.048, 3.235, 6.7], [3.37, 6.594, 14.053], [10.395, 0.1, 8.236], [6.487, 6.929, 9.69], [1.39, 3.783, 9.226], [3.802, 5.15, 6.067], [4.865, 9.26, 9.946], [2.794, 0.804, 12.47], [8.996, 0.065, 7.374], [0.294, 6.028, 17.613], [6.401, 2.376, 12.352], [0.916, 9.347, 7.975], [5.509, 5.566, 20.17], [3.473, 5.115, 10.452], [7.141, 8.592, 11.461], [6.688, 1.162, 6.487], [0.381, 4.718, 11.629], [2.917, 7.122, 7.583], [9.675, 8.699, 11.541], [6.499, 8.609, 20.84], [5.536, 2.488, 18.039], [3.121, 8.407, 18.667], [6.613, 0.241, 24.751], [5.141, 0.83, 16.925], [9.294, 2.849, 19.774], [8.543, 6.017, 23.111], [1.362, 3.569, 20.068], [3.919, 2.481, 20.56], [9.807, 3.977, 22.37], [6.684, 1.952, 20.287], [9.685, 0.13, 18.206], [1.812, 1.682, 16.76], [6.564, 4.646, 19.312], [6.284, 5.867, 17.357], [4.59, 8.484, 20.002], [0.031, 2.344, 21.316], [5.141, 5.817, 23.62], [9.006, 7.53, 20.928], [5.424, 2.31, 21.869], [8.035, 6.681, 17.819], [3.454, 9.409, 23.579], [6.953, -0.022, 19.984], [10.187, 5.886, 21.837], [7.48, 7.595, 22.405], [3.523, 10.135, 20.767], [4.008, 4.904, 20.033], [3.187, 1.23, 18.251], [6.526, 4.819, 24.595], [1.996, 3.654, 17.491], [0.246, 7.518, 22.875], [5.373, 9.86, 23.56], [3.791, 3.307, 18.58], [5.261, 7.32, 16.432], [7.287, 2.684, 22.661], [3.678, 7.485, 21.449], [6.08, 5.96, 21.657], [0.545, 8.72, 19.747], [1.865, 2.48, 22.496], [9.981, 5.468, 19.869], [2.618, 0.552, 22.323], [5.939, 7.888, 23.731], [6.402, 9.791, 16.021], [9.654, 7.265, 18.871], [4.455, 4.785, 17.263], [6.259, 0.273, 21.944], [4.499, 4.104, 22.598], [6.808, 4.844, 15.728], [3.387, 6.549, 24.123], [2.734, 4.038, 21.56], [8.666, 3.748, 17.225], [7.858, 3.167, 15.316], [8.422, 9.275, 23.022], [9.766, 0.809, 22.466], [3.712, 1.917, 15.857], [8.778, 2.404, 24.7], [8.948, 10.206, 20.069], [1.714, 5.643, 22.088], [4.334, 1.295, 23.147], [0.1, 4.035, 18.418], [5.584, 5.638, 13.412], [8.055, 0.933, 23.581], [9.418, 8.857, 17.452], [10.101, 9.329, 21.685], [8.18, 4.06, 23.796], [0.016, 2.035, 17.645], [1.069, 0.723, 20.534], [5.469, 10.056, 18.722], [2.337, 7.676, 22.878], [1.332, 9.607, 22.627], [7.538, 2.87, 18.723], [2.128, 10.037, 19.188], [1.055, 9.906, 11.45], [5.413, 6.812, 19.14], [1.159, 10.35, 17.45], [2.696, 6.649, 17.112], [7.614, 10.275, 14.269], [2.556, 9.992, 14.333], [1.13, 1.176, 14.875], [8.494, 0.098, 11.103], [9.018, 1.457, 14.982], [7.803, 0.925, 18.098], [4.778, 3.867, 15.014], [5.226, 8.423, 14.075], [5.434, 5.076, 11.286], [6.394, 1.988, 15.616], [8.334, 8.049, 13.75], [9.496, 7.098, 15.678]]}, "run_times": ["melt and quench of 2 cells with the learned potential PET-MAD, 64 runs (160 atoms): 1,913 to 5,039 s each on 4 vCPUs (AMD EPYC, Intel Xeon).", "r²SCAN relaxation, 128 runs (160 atoms): 140 to 830 s each on 16 vCPUs (AMD EPYC, Intel Xeon).", "HSE06 single point, 4 runs (160 atoms): 437 to 638 s each on 16 vCPUs (AMD EPYC)."]}